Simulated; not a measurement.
{"formula": "YAuGe", "space_group": "P6_3mc", "property": "sound speeds, the Debye temperature, and rough estimates of the thermal conductivity", "method": {"name": "Christoffel's equation for sound, starting from the crystal as relaxed in r²SCAN+D3", "program": "dft", "run_in": "r²SCAN+D3", "by_quantity": ["Debye temperature, longitudinal speed of sound, transverse speed of sound: r²SCAN+D3, from the elastic constants"], "in_general": "The elastic constants, from strained cells in the ground state's own method, give the speeds and the Debye temperature. Cahill's model gives the conductivity of a glass, and Slack's formula a rough one for the crystal, with no scattering calculated and the anharmonicity guessed from Poisson's ratio. In our test on 51 measured crystals, with r²SCAN's elastic constants, Slack's was typically off by a factor of 2.6, either way. The ground state's own program gives the stresses. Our own scripts fit the elastic constants to them, and apply the published formulas."}, "structure": {"cell": {"a": 4.407, "c": 7.333}, "sites": [["Y", "2a", 0, 0, 0], ["Au", "2b", "1/3", "2/3", 0.2156], ["Ge", "2b", "1/3", "2/3", 0.7919]], "relaxed_in": "r²SCAN+D3", "starting_structure": "a measured one from the Crystallography Open Database"}, "values": {"longitudinal_sound_speed_of_a_polycrystal_in_km/s": 4.28, "shear_sound_speed_of_a_polycrystal_in_km/s": 2.35, "Debye_mean_of_the_sound_speeds_in_km/s": 2.61, "highest_sound_speed_in_any_direction_in_km/s": 4.53, "lowest_sound_speed_in_any_direction_in_km/s": 2.11, "acoustic_impedance_of_a_polycrystal_in_MRayl": 41.3, "Debye_temperature_from_the_elastic_constants_in_K": 283, "least_lattice_thermal_conductivity_at_300_K_by_Cahill's_model_in_W/(m_K)": 0.63, "lattice_thermal_conductivity_at_300_K_by_Slack's_formula_in_W/(m_K)": null}, "notes_on_the_results": {"notes": ["Sound, from the elastic constants by the DFT code's r²SCAN+D3: in a polycrystal 4.28 km/s lengthwise and 2.35 in shear, from a bulk modulus of 106 GPa, a shear modulus of 53.1 GPa and a density of 9.65 g/cm³. Its acoustic impedance is 41.3 MRayl.", "The three waves' speeds in km/s are 4.53, 2.57 and 2.27 along a; 3.58, 2.57 and 2.57 along c. Over all directions they range from 2.11 to 4.53.", "Debye temperature: 283 K, from a mean speed of 2.61 km/s, which is over the single crystal's directions and weights the slowest waves most.", "Cahill's model gives 0.63 W/(m K) at 300 K for the conductivity that its lattice would have as a glass, which is roughly the least that it could have.", "In r²SCAN+D3 it is a metal, whose electrons carry and scatter heat, so Slack's estimate is left out."]}, "run_times": {"this_calculation": ["r²SCAN+D3 relaxation in a fixed cell for the elastic constants, 4 runs (6 atoms, 2,025 k-points): from 26 s (4 steps) to 3.0 min (6 steps) on 16 vCPUs, summing to 6.3 min."]}}